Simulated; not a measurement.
{"formula": "SbTeI", "space_group": "C2/m", "property": "an insulator's quasiparticle gap, as photoemission measures it", "method": {"name": "a repeat of G₀W₀, starting from the crystal as relaxed in r²SCAN+rVV10", "program": "VASP 6.6.1", "settings": {"start": "r²SCAN"}, "as_run": ["G₀W₀ was repeated only on a coarser k-mesh and with the smaller bases, with no estimate of the repeat's own error. The corrections for finer meshes and for the largest basis are our DFT code's in both results, and are unchecked."], "by_quantity": ["band gap, least direct gap: G₀W₀ from r²SCAN"], "the_first_calculation_in_general": "One step of many-body perturbation theory corrects a starting functional's band edges for screened exchange and correlation. Excitons, phonons and spin–orbit coupling, which usually lower absorption edges, are left out. Started from r²SCAN it averaged 0.1 eV above 24 simple solids' measured gaps, and started from HSE06 0.3, scattering by 0.2. From r²SCAN, shallow filled d levels left gaps too narrow, by 1.4 eV in CuCl and 0.5 in ZnO, probably partly because our basis is incomplete. Our DFT code calculates the quasiparticle levels. Our own scripts extrapolate them in plane waves and k-points, interpolate the corrections onto the crystal's denser bands, and for heavy atoms may estimate spin–orbit coupling from its effect in r²SCAN.", "caveats": ["It is sometimes given in P-1, a subgroup of this structure's C2/m."]}, "caution": "Some of these results are doubtful; see the notes after them.", "values": {"band_gap_by_G₀W₀_from_r²SCAN_in_eV": 1.4, "least_direct_gap_by_G₀W₀_from_r²SCAN_in_eV": 1.8, "excess_of_the_least_direct_gap_over_the_band_gap_by_G₀W₀_from_r²SCAN_in_eV": 0.41}, "structure": {"cell": {"a": 13.865, "b": 4.25, "c": 9.355, "beta": 129.02}, "sites": [["Sb", "4i", 0.1322, 0, 0.2553], ["Te", "4i", 0.1761, 0, 0.5955], ["I", "4i", 0.4193, 0, 0.1359]], "relaxed_in": "r²SCAN+rVV10", "starting_structure": "a measured one from the Crystallography Open Database"}, "notes_on_the_results": {"notes": ["VASP repeated G₀W₀ from r²SCAN on the ground state's structure, with its own PAW files, on 3 k-points. A band edge lies off that mesh, so the two codes are taken to differ there as they do on it. VASP also repeated the runs that extrapolate the basis, up to a cutoff of 165 eV in the screening, on a coarse mesh. The corrections for finer meshes and higher cutoffs are our DFT code's.", "Band gap by G₀W₀: 1.40 eV with VASP's runs in place of those of our DFT code, against 1.39 from our DFT code alone. The least direct gap is 1.80 eV, against 1.80.", "G₀W₀ was repeated only on a coarser k-mesh and with the smaller bases, with no estimate of the repeat's own error. The corrections for finer meshes and for the largest basis are our DFT code's in both results, and are unchecked."]}, "run_times": {"this_calculation": ["VASP, G₀W₀@r²SCAN quasiparticle energies with their ground state, 3 runs (6 atoms, 3 k-points): from 2.7 min (592 bands, 105 eV screening cutoff) to 5.9 min (1,104 bands, 165 eV screening cutoff) on 16 vCPUs (AMD EPYC), summing to 11 min."]}}